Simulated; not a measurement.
{"fragment": "Al(CH3)I", "formula": "AlCH3I", "face": "θ-CuAl₂(101)", "about": "Part of a network of reactions for the thermal atomic layer deposition of CuAl2 on itself. The slab was cut from the crystal at rev-vdW-DF2's lattice (a = 6.044, c = 4.870 Å), and is 6.3 Å thick, with its lowest 42% of atoms held and Al and Cu outermost. In rev-vdW-DF2 its surface energy is 20% above that of the lowest face that was tried, (001), at chemical potentials midway between those of the film's equilibria with its two neighbouring solids. In rev-vdW-DF2's tests of this slab with Cl, CO and an adatom, a finer k-mesh than the energies' moved an energy of adsorption by up to 0.03 eV (2.5%), a wider cell (where the site was the same) by 0.01 eV (1.1%), and more held layers by 0.11 eV (10.4%), where the percentages are of those energies' mean size. By rev-vdW-DF2's static energies this ending would take up more Al even at the film's Al-poor limit, so a lone fragment here binds to a face that would probably be partly covered. The film is taken to be this form of the crystal, though it may grow in another, or be amorphous.", "method": "Plane-wave PAW DFT. rev-vdW-DF2 made the structures and vibrations, from starts that learned potentials proposed, and r²SCAN+rVV10, optB88-vdW and RPBE are single points on those structures. optB88-vdW is close kin to rev-vdW-DF2, so their agreement shows little, and RPBE has no dispersion, so it binds large fragments too weakly. A star marks what is adsorbed. Each fragment is alone in its cell on a clean face, where a film that grows is crowded and rough. Energies are electronic, with no zero-point energy unless they say so. The slab is Al48Cu24, with its lowest 30 atoms held, in a cell of 1.41 nm² by 25 Å, with a dipole correction. Its k-mesh is 2×2 shifted for structures and 3×3 shifted for energies, which are extrapolated from a Gaussian smearing of 0.2 eV. Each energy had a search for lower electronic states. rev-vdW-DF2's also tested for a magnet, and the other methods have spin only where it found one. Free molecules and solids were relaxed in rev-vdW-DF2 too, in cells and meshes of their own, and each method has one cutoff for them and the slab. Atoms count as bonded within 1.22 times the sum of their covalent radii plus 0.1 Å, and hollows of different stacking aren't told apart. Wavenumbers are with the slab held still, so by the reduced mass the stretch of a bond to one of its atoms is too low, by up to about half where that atom is much the lighter.", "search": "The learned potential PET-MAD relaxed 112 starts, which were made by docking it at random sites. It then tried 64 changes to the lowest. Another learned potential relaxed 144 more starts. DFT relaxed 5 of the proposed structures.", "known_errors": ["Against 9 binding energies of H, O and small molecules on Ru, Rh and Ir, derived from measurements, the mean absolute error was 0.33 eV (29% of the mean size) in rev-vdW-DF2, 0.49 (43%) in r²SCAN+rVV10, 0.33 (29%) in optB88-vdW and 0.29 (25%) in RPBE. In rev-vdW-DF2, all of them were too strong. RPBE's error is mostly that of NH₃ and two alkanes, which it binds too weakly or not at all. In rev-vdW-DF2, 7 differences between them of over 0.2 eV (0.61 on average) were 25% off, and 100% had the right sign. So rev-vdW-DF2 missed our pass mark (0.2 eV and 25%, with differences under 50% off and 85% right in sign). Trends between faces are barely tested. No measured case had a halogen, a precursor or a large ligand, or was on Mo or a compound.", "In all 26 whole reactions that were checked against tabulated enthalpies (of metal halides, carbonyls and RuO₄), all four methods put the way from the gaseous precursor to the film too far uphill, by a mean 1.6 to 1.9 eV a molecule (47% to 57% of the mean size). Their spread doesn't show this error, and how it's shared among the steps is unknown.", "A random 75 early fragments were searched again, about three times as hard and from another seed. In rev-vdW-DF2 that found a state over 0.1 eV lower (3% of a mean formation energy) in 6 of them, by at most 0.8 eV. The larger ones among them had had about 50 to 65 starts on PET-MAD, where later ones have 112."], "first_starts_that_became_something_else_on_PET-MAD": {"Al(CH3)* + I*": 33, "AlI* + CH3*": 6, "Al* + CH3* + I*": 2}, "formation_energy_eV": {"reaction": "Al(solid) + CH4(g) + HI(g) → Al(CH3)I* + H2(g)", "rev-vdW-DF2": -1.39, "r²SCAN+rVV10": -1.53, "optB88-vdW": -1.57, "RPBE": -0.78, "range": "0.79 eV, 60% of their mean size (0.18 eV without RPBE)", "signs": "agree"}, "in_rev-vdW-DF2": {"bonded": "Al to 1 Al and 1 Cu; I to 1 Al", "bonds_to_the_slab_Å": {"Al1–Cu(s)": [2.36], "Al1–Al(s)": [2.79], "I6–Al(s)": [2.96]}, "own_bonds_Å": {"Al1–C2": 1.96, "C2–H3": 1.1, "C2–H4": 1.1, "C2–H5": 1.1, "Al1–I6": 2.67}, "bader_charge_e": 0.21, "bader_charges_e": {"Al1": 1.61, "C2": -0.73, "H3": 0.01, "H4": 0.01, "H5": 0.01, "I6": -0.7}, "work_function_eV": {"clean": 4.6, "with_it": 4.5}, "d_band_centre_of_the_bonded_atoms_when_clean_eV": -3.3, "largest_move_of_a_slab_atom_Å": 0.19, "wavenumbers_cm-1": "24 30 56 59 97 110 127 173 267 617 624 655 1167 1392 1393 2928 3010 3012", "poses_and_their_eV_above_it_on_the_structures_mesh": [["Al to 1 Al and 1 Cu; I to 1 Al", 0.0], ["Al to 1 Al and 1 Cu", 0.1], ["Al to 1 Al and 1 Cu; I to 1 Cu", 0.1]], "structure_Å": "Al1 0.00 0.00 1.90; C2 0.98 0.33 3.56; H3 0.37 0.90 4.27; H4 1.90 0.91 3.35; H5 1.27 -0.62 4.04; I6 -2.20 -1.36 2.57; Cu(s) 0.69 -0.19 -0.36; Al(s) -0.76 1.87 -0.03; Al(s) -3.61 -1.81 0.00"}, "run_times": ["a search for a fragment's poses with the learned potential PET-MAD (78 atoms): 422 s on 16 vCPUs (AMD EPYC).", "relaxations with a learned potential, and not DFT (78 atoms): 12 s on one shared H100.", "rev-vdW-DF2 relaxation of a slab, 6 runs (72 to 78 atoms): 53 to 174 s each on 16 vCPUs (AMD EPYC, Intel Xeon).", "rev-vdW-DF2 single point on a slab, with a search for lower electronic states, 4 runs (72 to 78 atoms): 18 to 610 s each on 16 vCPUs (AMD EPYC, Intel Xeon).", "r²SCAN+rVV10 single point on a slab, with a search for lower electronic states, 2 runs (72 to 78 atoms): 139 to 322 s each on 16 vCPUs (AMD EPYC, Intel Xeon).", "optB88-vdW single point on a slab, with a search for lower electronic states, 2 runs (72 to 78 atoms): 32 to 149 s each on 16 vCPUs (Intel Xeon).", "RPBE single point on a slab, with a search for lower electronic states, 2 runs (72 to 78 atoms): 27 to 36 s each on 16 vCPUs (AMD EPYC).", "rev-vdW-DF2 force constants of an adsorbate by finite differences in the DFT code (78 atoms): 655 s on 16 vCPUs (AMD EPYC)."]}